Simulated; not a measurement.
{"material": "amorphous SiO₂/largely crystalline HfO₂ with an oxide layer of 75% Ba and 25% Cs", "family": "dipole layers between amorphous silica and largely crystalline hafnia", "design": {"dopant": "Ba", "codopant": "Cs", "share": 25}, "added_cations_1e14_per_cm2": {"Ba": 5.44, "Cs": 1.81}, "method": "Learned potentials made this structure. NEP89 quenched the two films, and PET-MAD relaxed them, and then, with every mass set to 25 u, melted the middle of the stack at 5000 K, held it at 3200 K for 4.5 ps, cooled it to 1400 K in 9 ps and then to 100 K, and relaxed it. r²SCAN at 500 eV (PAW, Γ point, dipole correction) then relaxed it for up to 12 steps, towards 0.12 eV/Å. Atoms tagged 0 stayed where the potentials put them, and those tagged 2 moved as one body. The undoped stacks' and crystalline oxides' values were calculated beforehand in the DFT code, with the same PAW files. A threshold shift is the vacuum step of a blank, which is the same stack with a layer of HfO₂, less this stack's.", "check_against_measurements": "This method missed its check: for six elements, differences between mean shifts were 0.32 V off, where 0.25 was allowed and predicting no change gives 0.44. That supports a large change's direction, and not its size. The other quantities are unchecked. No measured shift was compared for Ba. No measured shift was compared for Cs.", "limits": "There is no silicon channel, gate metal or fixed charge, and the layer was put at the interface by hand. The potentials have no explicit long-range electrostatics. PET-MAD's energies favour large dipoles more than r²SCAN's do, so it probably exaggerates differences between layers. The slab's free faces can set its gap. The melt's height is fixed by an assumed volume for each oxide, which the added thickness mostly repeats.", "note": "This is one small glass. Its step scatters from glass to glass by 0.6 to 1.2 V, depending on the layer, so only the mean of many is a prediction. A state's shares are as the DFT code divides it among the atoms, and another division would give other shares.", "zero_of_the_shifts": "The blank only adds HfO₂ to HfO₂, which should shift nothing, yet its vacuum step lies 0.26 ± 0.05 V from that of the stack with no layer, for an unknown cause. So the zero of these shifts is unsure by about that much, and those from the blank were mostly more negative than the measured ones.", "threshold_shift_of_all_cells_V": {"mean": -1.542, "standard_error": 0.089, "cells": 127, "mean_from_the_stack_with_no_layer": -1.273}, "r2SCAN": {"vacuum_step_hafnia_less_silica_eV": -0.635, "slab_gap_eV": 3.674, "highest_filled_state_shares": {"O": 0.93, "Si": 0.06, "Hf": 0.0, "Cs": 0.01, "Ba": 0.0}, "lowest_empty_state_shares": {"O": 0.54, "Si": 0.04, "Hf": 0.08, "Cs": 0.06, "Ba": 0.29}, "threshold_shift_V": -0.419, "largest_force_left_eV_per_angstrom": 1.275, "dopants": {"Ba": {"effective_coordination_number": 5.2, "oxygen_bond_angstrom": 2.675, "share_of_its_oxygens_on_Si": 0.56, "share_of_its_oxygens_on_Hf": 0.64}, "Cs": {"effective_coordination_number": 4.75, "oxygen_bond_angstrom": 3.005, "share_of_its_oxygens_on_Si": 0.83, "share_of_its_oxygens_on_Hf": 0.33}}, "Si_O_Si_bridges": 43, "oxygens_on_one_Si": 11, "O_O_bonds": 0}, "structure_from_the_learned_potentials": {"cell_angstrom": [10.5, 10.5, 30.0], "elements": "O Si O O O Si Si Si Si O O Si O O Si O O Si O O O Si O O O O O Si Si Si O O O O O Si O Si O Si O O O Si Si O O O Si Si O O Si O Si O O O O O O Si O O Si O O O O O O Si Hf O O Hf O Hf O Hf O O Hf O Hf O O O O O Hf Hf Hf O O Hf O O O Hf O Hf O Hf O O O O Hf Hf Hf Hf O Hf O O O Hf O O O O O Hf O Hf O O O O Hf O O O O Hf O O O O O Hf O O Cs Ba O O Cs O Ba O O Ba Ba O Ba O Ba", "tags": "000101101000011110101101111000110100010111000001100111101000011001010111222211211122221111112221221122221111221112222112212122111112211121222211111111111111111", "positions_angstrom": [[9.705, 2.914, 5.374], [5.353, 4.503, 6.785], [2.316, 9.972, 5.899], [6.142, 4.263, 10.95], [0.91, 6.389, 7.714], [0.082, 8.145, 10.62], [3.98, 7.343, 13.074], [0.956, 6.766, 6.115], [1.364, 8.693, 13.163], [6.154, 0.969, 7.98], [7.594, 1.298, 5.812], [10.492, 2.656, 8.524], [0.578, 3.699, 7.429], [7.422, 9.164, 9.765], [3.611, 2.254, 11.104], [1.399, 7.391, 9.994], [2.529, 10.214, 10.13], [9.18, 1.547, 6.151], [4.974, 10.113, 10.274], [6.654, 5.392, 6.405], [0.626, 4.694, 12.027], [3.624, 9.971, 11.384], [1.204, 1.643, 8.902], [2.219, 9.835, 12.489], [8.114, 6.635, 14.283], [3.915, 0.984, 12.068], [9.186, 4.248, 15.108], [7.882, 5.614, 7.411], [3.874, 9.891, 6.435], [2.011, 6.292, 8.9], [0.176, 8.062, 12.254], [6.625, 6.489, 10.063], [5.508, 2.968, 6.268], [2.381, 7.452, 13.561], [10.183, 0.298, 5.801], [0.75, 9.684, 6.364], [4.953, 0.424, 5.733], [7.726, 7.678, 9.562], [9.308, 1.839, 7.749], [1.123, 3.981, 10.706], [0.032, 9.768, 10.303], [2.006, 2.646, 11.11], [0.666, 5.363, 5.292], [6.073, 1.426, 6.415], [3.725, 6.947, 6.598], [9.153, 5.271, 6.566], [5.13, 4.514, 8.406], [2.048, 4.87, 9.67], [5.139, 4.66, 12.245], [10.303, 4.247, 6.108], [4.221, 5.457, 6.14], [10.241, 3.456, 9.917], [1.177, 0.013, 9.337], [8.874, 0.207, 14.791], [6.32, 4.967, 9.492], [3.804, 10.355, 7.999], [0.802, 1.264, 15.513], [2.442, 7.147, 5.662], [4.506, 8.368, 6.36], [0.769, 9.697, 7.997], [0.193, 8.203, 5.898], [8.384, 5.605, 15.501], [9.222, 6.501, 16.599], [7.91, 7.113, 8.061], [4.909, 0.551, 8.949], [0.709, 9.258, 14.55], [7.689, 4.542, 8.632], [4.312, 1.993, 9.654], [3.37, 6.848, 8.194], [4.264, 6.045, 12.109], [9.214, 7.297, 10.313], [10.318, 10.413, 15.387], [1.014, 6.544, 24.269], [1.006, 2.541, 22.701], [1.014, 5.067, 22.885], [4.512, 1.29, 24.282], [2.569, 0.379, 17.61], [2.694, 10.15, 19.485], [2.764, 5.393, 24.702], [1.174, 2.555, 20.607], [2.678, 3.849, 21.024], [8.058, 8.712, 18.815], [6.262, 3.953, 23.175], [6.264, 0.141, 24.708], [1.011, 1.286, 24.281], [8.01, 10.32, 22.887], [7.69, 3.166, 18.721], [3.015, 1.32, 20.531], [2.696, 8.841, 21.075], [1.145, 6.151, 18.85], [4.716, 7.694, 20.597], [4.54, 2.769, 20.519], [8.013, 6.542, 24.272], [4.509, 7.79, 22.694], [1.012, 10.322, 22.88], [4.956, 5.315, 15.5], [2.761, 2.583, 24.656], [8.008, 2.543, 22.696], [0.794, 0.828, 19.564], [1.069, 1.66, 17.528], [6.265, 7.832, 24.649], [8.012, 1.291, 24.28], [4.513, 10.318, 22.893], [2.762, 3.951, 23.18], [9.778, 3.262, 20.87], [4.737, 7.108, 14.495], [4.533, 9.193, 19.168], [9.634, 6.474, 20.566], [6.262, 9.204, 23.177], [9.762, 9.207, 23.166], [9.728, 10.041, 18.921], [2.923, 5.066, 18.734], [10.166, 9.578, 16.825], [4.513, 6.537, 24.277], [2.756, 7.835, 24.647], [9.755, 2.587, 24.658], [8.008, 7.792, 22.687], [0.95, 7.449, 20.461], [3.27, 6.42, 20.173], [9.764, 5.398, 24.699], [4.512, 5.066, 22.886], [3.796, 3.828, 15.161], [9.763, 7.838, 24.637], [6.44, 10.182, 19.145], [4.509, 2.539, 22.696], [2.761, 9.204, 23.172], [1.413, 3.358, 18.58], [5.966, 4.67, 13.594], [9.674, 1.347, 17.759], [6.372, 9.057, 21.073], [8.023, 7.658, 20.603], [9.764, 0.143, 24.697], [6.263, 5.391, 24.7], [6.434, 0.062, 17.252], [8.256, 0.543, 19.887], [7.773, 2.435, 20.452], [2.758, 0.141, 24.7], [4.303, 3.656, 18.814], [8.012, 5.07, 22.884], [1.015, 7.792, 22.683], [6.259, 2.584, 24.651], [9.761, 3.955, 23.181], [6.258, 3.699, 21.126], [9.835, 8.997, 20.915], [7.757, 0.669, 11.449], [8.614, 5.38, 12.278], [4.07, 3.471, 12.078], [6.877, 5.186, 16.182], [4.067, 0.309, 15.096], [6.351, 6.648, 20.176], [7.642, 2.288, 16.343], [1.076, 8.83, 18.984], [5.86, 1.338, 20.08], [9.408, 4.899, 18.565], [1.24, 7.462, 16.599], [3.602, 5.881, 17.056], [7.654, 8.604, 15.954], [4.354, 8.683, 12.23], [1.651, 3.45, 13.993]]}, "structure_after_r2SCAN": {"cell_angstrom": [10.5, 10.5, 30.0], "elements": "O Si O O O Si Si Si Si O O Si O O Si O O Si O O O Si O O O O O Si Si Si O O O O O Si O Si O Si O O O Si Si O O O Si Si O O Si O Si O O O O O O Si O O Si O O O O O O Si Hf O O Hf O Hf O Hf O O Hf O Hf O O O O O Hf Hf Hf O O Hf O O O Hf O Hf O Hf O O O O Hf Hf Hf Hf O Hf O O O Hf O O O O O Hf O Hf O O O O Hf O O O O Hf O O O O O Hf O O Cs Ba O O Cs O Ba O O Ba Ba O Ba O Ba", "tags": "000101101000011110101101111000110100010111000001100111101000011001010111222211211122221111112221221122221111221112222112212122111112211121222211111111111111111", "positions_angstrom": [[9.705, 2.914, 5.374], [5.353, 4.503, 6.785], [2.316, 9.972, 5.899], [6.171, 4.17, 10.903], [0.91, 6.389, 7.714], [0.149, 8.119, 10.693], [4.121, 7.219, 13.014], [0.956, 6.766, 6.115], [1.556, 8.576, 13.163], [6.154, 0.969, 7.98], [7.594, 1.298, 5.812], [10.492, 2.656, 8.524], [0.578, 3.699, 7.429], [7.531, 9.118, 9.898], [3.626, 2.165, 11.138], [1.459, 7.379, 10.029], [2.621, 10.277, 10.044], [9.18, 1.547, 6.151], [5.04, 10.051, 10.215], [6.654, 5.392, 6.405], [0.696, 4.747, 11.974], [3.708, 9.858, 11.324], [1.204, 1.643, 8.902], [2.322, 9.572, 12.22], [8.209, 6.877, 14.479], [3.951, 0.867, 12.039], [9.751, 4.652, 14.734], [7.882, 5.614, 7.411], [3.874, 9.891, 6.435], [2.011, 6.292, 8.9], [0.234, 8.014, 12.353], [6.66, 6.457, 10.082], [5.508, 2.968, 6.268], [2.526, 7.291, 13.499], [10.183, 0.298, 5.801], [0.75, 9.684, 6.364], [4.953, 0.424, 5.733], [7.803, 7.63, 9.605], [9.308, 1.839, 7.749], [1.165, 3.973, 10.685], [0.111, 9.738, 10.34], [2.061, 2.66, 11.119], [0.666, 5.363, 5.292], [6.073, 1.426, 6.415], [3.725, 6.947, 6.598], [9.153, 5.271, 6.566], [5.13, 4.514, 8.406], [2.07, 4.845, 9.618], [5.224, 4.524, 12.207], [10.303, 4.247, 6.108], [4.221, 5.457, 6.14], [10.258, 3.447, 9.916], [1.218, 0.001, 9.34], [10.273, 0.91, 15.14], [6.333, 4.955, 9.493], [3.804, 10.355, 7.999], [2.442, 1.37, 15.366], [2.442, 7.147, 5.662], [4.506, 8.368, 6.36], [0.769, 9.697, 7.997], [0.193, 8.203, 5.898], [8.774, 5.749, 15.51], [9.603, 6.498, 16.661], [7.91, 7.113, 8.061], [4.909, 0.551, 8.949], [1.268, 9.33, 14.588], [7.689, 4.542, 8.632], [4.363, 1.978, 9.682], [3.37, 6.848, 8.194], [4.385, 5.908, 12.05], [9.298, 7.256, 10.318], [11.679, 10.806, 15.513], [2.778, 7.135, 24.254], [2.77, 3.132, 22.686], [2.778, 5.658, 22.87], [6.276, 1.881, 24.266], [4.363, 0.93, 17.508], [4.482, 10.75, 19.45], [4.528, 5.984, 24.686], [2.919, 3.084, 20.569], [4.418, 4.436, 20.988], [9.803, 9.27, 18.861], [8.026, 4.544, 23.16], [8.028, 0.732, 24.692], [2.774, 1.877, 24.265], [9.774, 10.911, 22.871], [9.478, 3.815, 18.763], [4.802, 1.912, 20.503], [4.462, 9.497, 21.072], [2.823, 6.832, 18.728], [6.43, 8.238, 20.61], [6.319, 3.351, 20.499], [9.777, 7.133, 24.256], [6.273, 8.381, 22.678], [2.776, 10.913, 22.864], [5.489, 5.253, 15.542], [4.525, 3.174, 24.64], [9.771, 3.134, 22.68], [2.609, 1.417, 19.472], [2.988, 2.31, 17.315], [8.029, 8.424, 24.634], [9.776, 1.882, 24.264], [6.277, 10.909, 22.877], [4.526, 4.542, 23.164], [11.531, 3.814, 20.867], [4.815, 6.912, 14.46], [6.264, 9.674, 19.158], [11.41, 7.058, 20.562], [8.026, 9.796, 23.162], [11.525, 9.798, 23.15], [11.527, 10.634, 18.902], [4.488, 5.554, 18.912], [11.716, 9.956, 16.934], [6.277, 7.128, 24.261], [4.52, 8.426, 24.631], [11.519, 3.178, 24.642], [9.772, 8.384, 22.671], [2.746, 8.046, 20.432], [4.791, 7.055, 20.29], [11.527, 5.989, 24.684], [6.276, 5.657, 22.871], [4.017, 3.868, 15.852], [11.527, 8.429, 24.621], [8.184, 10.687, 19.186], [6.273, 3.13, 22.681], [4.525, 9.795, 23.156], [3.119, 3.949, 18.66], [6.09, 4.498, 13.547], [11.62, 1.97, 17.613], [8.089, 9.619, 21.069], [9.788, 8.201, 20.6], [11.528, 0.734, 24.682], [8.026, 5.982, 24.684], [8.017, 0.428, 17.292], [10.019, 1.169, 19.76], [9.554, 3.01, 20.457], [4.522, 0.732, 24.685], [6.011, 4.266, 18.817], [9.776, 5.661, 22.868], [2.778, 8.383, 22.667], [8.023, 3.175, 24.635], [11.524, 4.546, 23.165], [8.027, 4.271, 21.116], [11.594, 9.608, 20.885], [7.955, 0.991, 10.69], [8.753, 5.565, 12.414], [4.17, 3.31, 12.188], [7.4, 4.864, 16.016], [5.438, 1.622, 14.582], [8.064, 7.214, 20.193], [9.005, 2.637, 16.613], [2.915, 9.444, 18.965], [7.622, 1.918, 20.018], [11.19, 5.491, 18.513], [3.404, 8.276, 16.636], [5.036, 6.391, 17.174], [9.135, 8.985, 15.976], [4.512, 8.544, 12.152], [1.663, 3.92, 14.124]]}, "run_times": ["melt and quench of 2 cells with the learned potential PET-MAD, 64 runs (159 atoms): 1,975 to 6,452 s each on 4 vCPUs (AMD EPYC, Intel Xeon).", "r²SCAN relaxation, 127 runs (159 atoms): 155 to 1,009 s each on 16 vCPUs (AMD EPYC, Intel Xeon).", "HSE06 single point, 4 runs (159 atoms): 439 to 896 s each on 16 vCPUs (AMD EPYC, Intel Xeon).", "r²SCAN relaxation (159 atoms): 468 s on 16 vCPUs (AMD EPYC)."]}